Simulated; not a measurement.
{"formula": "Li4ZnN3H3", "space_group": "Imm2", "property": "spin–orbit splittings at the band edges", "method": {"name": "r²SCAN with spin–orbit coupling", "program": "dft", "known_error": "In our tests on 11 semiconductors with no atom heavier than tellurium, r²SCAN's split-off energies were typically 5% under the measured ones (in Carrier and Wei, arXiv:cond-mat/0403409), while its gaps are usually too narrow, and its spin splittings have had only one test against measurement (Sakano et al., arXiv:1205.3005)."}, "notes": ["The bands, and so the gap, were made self-consistent with spin–orbit coupling, with no atom moved.", "The remaining notes are on the crystal's structure and ground state.", "The gap in r²SCAN is typically 20 to 30% too narrow, by our tests."], "values": {"r²SCAN_gap_without_the_coupling_eV": 2.63, "r²SCAN_gap_with_the_coupling_eV": 2.63, "valence_top_at": "Γ", "conduction_bottom_at": "Γ", "valence_spin_splitting_meV": 0, "valence_spin_splitting_coefficient_α_eV_Å": "under 0.05", "conduction_spin_splitting_meV": 0, "conduction_spin_splitting_coefficient_α_eV_Å": "under 0.05"}, "structure": {"cell": {"a": 3.59, "b": 10.448, "c": 4.697}, "sites": [["Li", "4d", 0, 0.3183, 0], ["Li", "4d", 0, 0.333, 0.4986], ["Zn", "2a", 0, 0, 0.0342], ["N", "2b", 0, 0.5, 0.7332], ["N", "4d", 0, 0.165, 0.761], ["H", "2b", 0, 0.5, 0.9504], ["H", "4d", 0, 0.1052, 0.5879]], "relaxed_in": "r²SCAN", "starting_structure": "a calculated one, made by putting other elements into a structure from the Materials Project or the Crystallography Open Database and relaxing it with the learned potential PET-OMat"}, "ground_state": {"method": "r²SCAN", "program": "dft", "energy_above_hull_meV_per_atom": 1, "magnetic_order": "none"}, "notes_on_the_results": {"notes": ["Without the coupling, neither edge is a threefold level that lies clear of the other bands, so no split-off energy is given.", "Spins at the valence edge: the band's two branches lie within 1 meV of each other. Near Γ they have no splitting that is linear in k, or one with a coefficient under 0.05 eV Å. The fit gives about 0.027, which is too small to be resolved here.", "Spins at the conduction edge: the band's two branches lie within 1 meV of each other. Near Γ they have no splitting that is linear in k, or one with a coefficient under 0.05 eV Å. The fit gives about 0.026, which is too small to be resolved here."]}, "run_times": {"this_property": ["r²SCAN+SOC single point with band energies (11 atoms, 120 k-points, with a search for the band edges over many further k-points): 10 s on 16 vCPUs (Intel Xeon)."]}}